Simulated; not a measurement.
{"formula": "Gd2SiO5", "space_group": "P2_1/c", "property": "electronic permittivity and Born charges", "method": {"name": "HSE06 perturbation theory, with the ions held, on the structure from r²SCAN, in its magnetic order", "program": "dft", "known_error": "In our tests of HSE06 on 15 magnetic insulators, beside four in which it gave no value or didn't finish, the electronic permittivity was typically 6% from the measured one, and no crystal's mean error was much over 10%, except in two compounds of Eu, whose values were 20 and 51% too high."}, "notes": ["The indices and the reflectance, at normal incidence, hold well below the gap and above the vibrations, and the polarisability is by Clausius and Mossotti's relation. A single permittivity is a mean over directions, and the single index and the reflectance follow from the mean electronic permittivity. The principal indices are listed lowest first, and the birefringence is their spread.", "Tensors have x along a and y in the plane of a and b, and a Born tensor is that of the atom at its site's listed position, with a row for each direction of the field. An element's sites are numbered in the structure's order.", "The structure's stability wasn't tested in HSE06.", "The remaining notes are on the crystal's structure and ground state.", "The gap in r²SCAN is typically 20 to 30% too narrow, by our tests.", "r²SCAN can choose the wrong magnetic order, or give one to a crystal that really has none."], "caution": "The crystal's structure or ground state is in some doubt; see the notes after the results.", "values": {"electronic_permittivity": 3.47, "refractive_index": 1.86, "principal_refractive_indices": [1.847, 1.854, 1.888], "birefringence": 0.041, "reflectance_below_the_gap": 0.091, "electronic_polarisability_Å3_per_formula_unit": 11.2, "electronic_permittivity_tensor": [[3.43, 0, 0.05], [0, 3.44, 0], [0.05, 0, 3.54]], "born_charges_e": [{"site": "Gd1", "mean": 3.79, "tensor": [[3.39, -0.01, 0.04], [0.18, 3.88, 0.29], [-0.03, 0.34, 4.11]]}, {"site": "Gd2", "mean": 3.95, "tensor": [[4.13, -0.13, -0.16], [-0.08, 3.63, 0.02], [-0.1, 0.02, 4.1]]}, {"site": "Si", "mean": 3.21, "tensor": [[3.25, 0.22, 0.36], [0.06, 3.34, 0.09], [0.38, 0.09, 3.03]]}, {"site": "O1", "mean": -2.12, "tensor": [[-2.45, 0.35, -0.17], [0.42, -1.94, 0.08], [-0.13, 0.04, -1.97]]}, {"site": "O2", "mean": -2.5, "tensor": [[-2.45, -0.3, -0.17], [-0.3, -2.44, 0.01], [-0.14, 0.03, -2.6]]}, {"site": "O3", "mean": -2.15, "tensor": [[-2.09, -0.18, 0.18], [-0.2, -1.94, 0.37], [0.17, 0.43, -2.41]]}, {"site": "O4", "mean": -2.14, "tensor": [[-1.57, 0.16, -0.08], [0.1, -2.19, -0.23], [-0.13, -0.3, -2.66]]}, {"site": "O5", "mean": -2.04, "tensor": [[-2.2, 0.49, -0.01], [0.54, -2.32, -0.1], [-0.03, -0.11, -1.61]]}]}, "measured": ["Measured: refractive index 1.85.", "Measured: refractive index 1.91 (at 450 nm).", "Measured: refractive index 1.85 (298 K, Ce-activated)."], "structure": {"cell": {"a": 9.137, "b": 7.047, "c": 6.748, "beta": 107.44}, "sites": [["Gd", "4e", 0.0257, 0.1246, 0.2338], ["Gd", "4e", 0.3858, 0.1464, 0.0831], ["Si", "4e", 0.2979, 0.5867, 0.039], ["O", "4e", 0.1152, 0.637, 0.9925], ["O", "4e", 0.1165, 0.1203, 0.9479], ["O", "4e", 0.2949, 0.0695, 0.356], ["O", "4e", 0.3666, 0.0427, 0.7452], ["O", "4e", 0.404, 0.7313, 0.5494]], "relaxed_in": "r²SCAN", "starting_structure": "a calculated one from the Materials Project"}, "ground_state": {"method": "r²SCAN", "program": "dft", "energy_above_hull_meV_per_atom": 0, "magnetic_order": "antiferromagnetic", "kind_of_order_is_decided_in_this_method": false}, "notes_on_the_results": {"notes": ["The remaining notes are on the crystal's structure and ground state.", "The magnetic order is undecided, since the lowest states are too close to rank with confidence.", "The gap depends on the order: in r²SCAN and on the same k-points, another state, with a net moment of 3.5 μB per formula unit, has a gap that is 0.08 eV narrower."]}, "run_times": {"this_property": ["HSE06 single point (32 atoms, 6 k-points, spin-polarised): 5.5 min on 16 vCPUs (AMD EPYC).", "HSE06 DFPT permittivity and Born charges with their ground state (32 atoms, 6 k-points, spin-polarised): 21 min on 16 vCPUs (AMD EPYC).", "Together these used 7.0 vCPU-hours."]}}